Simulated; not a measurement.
{"formula": "C16H15NO3S", "space_group": "P-1", "property": "Bader charges", "method": {"name": "r²SCAN+rVV10, with Bader's analysis of the density", "program": "our DFT code", "known_error": "In our tests on over 100 crystals, our DFT code's and VASP's mean charges of an element differed by 0.01 e in the median, and by about 0.3 e at most, in perchlorates, where our DFT code's match a calculation with all the electrons."}, "notes": ["Sites are numbered by element in the order of the structure's list, and are given only where an element's atoms differ by 0.05 e or more.", "A Bader charge is not an oxidation state: in a salt it's usually smaller, and in an alloy it also counts how the atoms share the space.", "Our own script averages the atoms' charges, and gives any maximum of the density on a bond between two like atoms of a non-metal or metalloid to those atoms.", "The remaining notes are on the crystal's structure and ground state.", "In a crystal of molecules, the gap in r²SCAN+rVV10 was typically 35 to 45% narrower than by G₀W₀ in our tests."], "structure": {"cell": {"a": 8.234, "b": 9.515, "c": 9.669, "alpha": 78.91, "beta": 65.04, "gamma": 78.07}, "sites": [["C", "2i", 0.0645, 0.2893, 0.0962], ["C", "2i", 0.0632, 0.4873, 0.2012], ["C", "2i", 0.1342, 0.1672, 0.019], ["C", "2i", 0.1127, 0.5251, 0.7624], ["C", "2i", 0.133, 0.5985, 0.243], ["C", "2i", 0.1768, 0.3729, 0.1122], ["C", "2i", 0.2293, 0.0573, 0.3702], ["C", "2i", 0.2513, 0.1072, 0.4863], ["C", "2i", 0.2207, 0.9116, 0.377], ["C", "2i", 0.2647, 1.0117, 0.6106], ["C", "2i", 0.2371, 0.8139, 0.4984], ["C", "2i", 0.2588, 0.8657, 0.614], ["C", "2i", 0.2785, 0.4292, 0.678], ["C", "2i", 0.3213, 0.1295, 0.9576], ["C", "2i", 0.3641, 0.3339, 0.0478], ["C", "2i", 0.4346, 0.2117, 0.9718], ["H", "2i", 0.0477, 0.1034, 0.0067], ["H", "2i", 0.0238, 0.6835, 0.2948], ["H", "2i", 0.2172, 0.1325, 0.2747], ["H", "2i", 0.2388, 0.3344, 0.6598], ["H", "2i", 0.199, 0.8738, 0.2883], ["H", "2i", 0.2581, 0.2211, 0.479], ["H", "2i", 0.2329, 0.6495, 0.1389], ["H", "2i", 0.3235, 0.4808, 0.3057], ["H", "2i", 0.2819, 0.0486, 0.7022], ["H", "2i", 0.23, 0.7007, 0.5016], ["H", "2i", 0.3797, 0.0337, 0.8987], ["H", "2i", 0.3597, 0.481, 0.5654], ["H", "2i", 0.3641, 0.3934, 0.7423], ["H", "2i", 0.453, 0.395, 0.0613], ["H", "2i", 0.4208, 0.8221, 0.0747], ["O", "2i", 0.2097, 0.5409, 0.3537], ["O", "2i", 0.2616, 0.8191, 0.8878], ["O", "2i", 0.4497, 0.6417, 0.7045], ["N", "2i", 0.1155, 0.6455, 0.8291], ["S", "2i", 0.2872, 0.7417, 0.7651]], "relaxed_in": "r²SCAN+rVV10", "starting_structure": "a measured one from the Crystallography Open Database"}, "values": {"mean_charges_e": {"C": 0.05, "H": 0.1, "O": -1.3, "N": -1.41, "S": 3.12}, "charges_of_unlike_sites_e": {"C1": 0.3, "C2": 0.04, "C3": -0.01, "C4": 0.29, "C5": 0.54, "C6": -0.02, "C7": -0.03, "C8": -0.02, "C9": -0.01, "C10": -0.02, "C11": -0.02, "C12": -0.22, "C13": 0.02, "C14": -0.04, "C15": -0.04, "C16": -0.03, "H1": 0.08, "H2": 0.03, "H3": 0.08, "H4": 0.02, "H5": 0.06, "H6": 0.07, "H7": 0.03, "H8": 0.6, "H9": 0.09, "H10": 0.12, "H11": 0.07, "H12": 0.05, "H13": 0.07, "H14": 0.05, "H15": 0.05, "O1": -1.13, "O2": -1.38, "O3": -1.39}, "mean_basin_volumes_Å3": {"C": 10.6, "H": 6.0, "O": 17.5, "N": 11.4, "S": 5.8}}, "ground_state": {"method": "r²SCAN+rVV10", "program": "our DFT code", "energy_above_hull_meV_per_atom": 218, "magnetic_order": "none"}, "notes_on_the_results": {"notes": ["The remaining notes are on the crystal's structure and ground state.", "Its volume ends 7% smaller than in the measured structure from which it began. The calculation leaves out thermal and zero-point expansion."]}, "run_times": {"this_property": ["Our DFT code, r²SCAN+rVV10 single point with Bader charges (72 atoms, 75 k-points): 91 s on 16 vCPUs (Intel Xeon)."]}}